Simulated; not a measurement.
{"formula": "Pb3O4", "space_group": "P4_2/mbc", "property": "orbital make-up of the electronic states", "method": {"name": "r²SCAN, with Löwdin's projections of the states", "program": "our DFT code", "known_error": "In our tests on 61 crystals, our DFT code and VASP agreed within 0.05 eV on a centre and 1 point on a share nine times in ten, but another choice of orbitals often changes a share by 10 to 60% of itself, and typically moves a centre by 0.1 eV, or by 0.3 for an early metal's d and 0.7 for a metal's p."}, "notes": ["Our DFT code projects the states on free atoms' orbitals, made orthogonal by Löwdin's method, and our own script averages over energy, so counts and shares are approximate.", "A shell's centre is the mean energy of the middle 80% of its filled states, over all its element's atoms, and its marks are the means around their 10% and 90% points. Its count includes its share of the bonds, so a formally empty shell has one too.", "What a shell has below the lowest energy that is counted, as in the 2s bands of N, O and F, is left out, so its count can be short.", "Energies are from the valence-band top, and states are counted down to −12 eV, or −17 for Pb 6s. A shell may have gaps between its marks, so its centre is a mean and needn't be a level. Weight in a distant band can pull a mark far out, and the centre too.", "The shares of the highest filled and the lowest empty state are means over any states that are degenerate with them. Those within 0.3 eV can differ, since a flatter band nearby can outweigh that state.", "The rest of the states lies in shells that aren't named, such as most elements' outer s, or in no orbital, as between the atoms.", "These states are calculated without spin–orbit coupling, which would split Pb 6p.", "The remaining notes are on the crystal's structure and ground state.", "The gap in r²SCAN is typically 20 to 30% too narrow, by our tests."], "values": {"filled_shells": {"Pb 6s": {"electrons_per_atom": 1.5, "centre_eV": -6.13, "lower_mark_eV": -7.7, "upper_mark_eV": -0.9}, "Pb 6p": {"electrons_per_atom": 1.0, "centre_eV": -2.78, "lower_mark_eV": -4.5, "upper_mark_eV": -0.9}, "O 2p": {"electrons_per_atom": 4.9, "centre_eV": -2.31, "lower_mark_eV": -5.6, "upper_mark_eV": -0.9}}, "shares_within_0.3_eV_of_the_valence_band_top_percent": {"O 2p": 60, "Pb 6s": 25, "Pb 6p": 13, "the rest": 2}, "shares_within_0.3_eV_of_the_conduction_band_bottom_percent": {"O 2p": 35, "Pb 6s": 28, "Pb 6p": 27, "the rest": 10}, "shares_of_the_highest_filled_state_percent": {"O 2p": 59, "Pb 6s": 26, "Pb 6p": 12, "the rest": 2}, "shares_of_the_lowest_empty_state_percent": {"Pb 6p": 32, "O 2p": 31, "Pb 6s": 27, "the rest": 11}}, "structure": {"cell": {"a": 8.903, "c": 6.629}, "sites": [["Pb", "4d", 0, 0.5, 0.25], ["Pb", "8h", 0.1453, 0.1641, 0], ["O", "8g", 0.329, 0.829, 0.25], ["O", "8h", 0.0946, 0.6341, 0]], "relaxed_in": "r²SCAN", "starting_structure": "a measured one from the Crystallography Open Database"}, "ground_state": {"method": "r²SCAN", "program": "our DFT code", "energy_above_hull_meV_per_atom": 0, "magnetic_order": "none"}, "notes_on_the_results": {"notes": ["The remaining notes are on the crystal's structure and ground state.", "The crystal's relaxation began in space group Pbam with 28 atoms in the primitive cell, and ended within 0.03 Å of the higher symmetry of space group P4_2/mbc."]}, "run_times": {"this_property": ["Our DFT code, r²SCAN single point with density of states (28 atoms, 36 k-points, 441-point k-mesh for the density of states): 67 s on 16 vCPUs (Intel Xeon)."]}}